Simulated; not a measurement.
{"material": "amorphous In₇₃Ga₁₀Zn₉Sn₈ oxide", "family": "amorphous oxide semiconductors", "design": {"base": "In", "second": "Ga", "second_percent": 10, "third": "Sn", "third_percent": 8, "fourth": "Zn", "fourth_percent": 9}, "nominal_atomic_percent": {"Ga": 4.01, "In": 29.26, "O": 59.92, "Sn": 3.21, "Zn": 3.61}, "method": "One cell of this glass, which learned potentials quenched from the melt and DFT then relaxed. One cell's values scatter about the glass's. Springs kept the hot anions from pairing. So fast a quench leaves more disorder than a real glass has, and the composition may really crystallise or unmix. VASP then calculated the cells in r²SCAN+rVV10 at one k-point, without spin. A cell counts as relaxed if no force is over 0.15 eV/Å. A learned potential proposes how the ions follow a strain or a field, and directions in which it slides are pinned. That can leave one cell's modulus a fifth too high. The moduli are Voigt's averages, an upper bound. Neighbours are counted within 1.32 times the cation's usual distance to its three nearest anions, and their means are over the cations. The mean bond length averages each kind of bond's median. The formation energy is from the elements' crystals and molecules, whose runs had their own cutoff and k-meshes, with no correction. The electrons' responses are plain r²SCAN's. ε∞ is from our DFT code, by perturbation theory on a 3×3×3 mesh, with the cells as VASP had relaxed them. The ions' part of κ is VASP's, with Born charges from a finite field at one k-point. The spectrum is VASP's, of independent electrons on a 3×3×3 mesh, with the empty bands raised by HSE06's shift. Tauc's line is fitted where α is 30,000 to 200,000 per cm, and no gap is given where it ends well below the cells' lowest transitions. The index is at 633 nm, from our DFT code's ε∞, with that spectrum's dispersion.", "check_against_measurements": {"summary": "Against measurements on dense films and bulk glasses of oxides and oxynitrides, this method's mean error, and its root-mean-square error in a change, were: density 1% low and 5% (45 cases); Young's modulus 18% low and 21% (29 cases); index 1% high and 3% (34 cases); dielectric constant κ 3% low and 37% (76 cases); Tauc gap 13% low and 23% (31 cases, and 1 with no value). Over amorphous materials of all sorts, they were 1% high and 2% for 50 bond lengths, and 1% high and 13% for 53 coordination numbers. No formation energy or thermal conductivity was compared. Those cases had ε∞ from VASP's finite field at one k-point, so the index and κ with our DFT code's ε∞ haven't been compared with measurements.", "properties": {"density": {"bar": "met", "least_change_taken_as_resolved": "12%"}, "Young's modulus": {"bar": "missed, with an error in a change of 21% (23% among films), against a bar of 11% and 64% for predicting no change", "least_change_taken_as_resolved": "26%"}, "refractive index": {"bar": "missed, with an error in a change of 4.1% among films, against a bar of 3.5% and 19% for predicting no change", "least_change_taken_as_resolved": "7%"}, "dielectric constant κ": {"bar": "missed, with an error in a change of 37% (45% among films), against a bar of 15% and 90% for predicting no change", "least_change_taken_as_resolved": "57%"}, "mean bond length": {"bar": "missed, with an error in a change of 2.7% among films, against a bar of 2% and 22% for predicting no change", "least_change_taken_as_resolved": "4%"}, "mean coordination number": {"bar": "missed, with an error in a change of 13% (15% among films), against a bar of 10% and 69% for predicting no change", "least_change_taken_as_resolved": "17%"}}}, "atoms_in_the_cell": {"Ga": 4, "In": 30, "O": 61, "Sn": 3, "Zn": 4}, "density_g_per_cm3": 6.733, "youngs_modulus_gpa": 129.235, "mean_coordination": 5.561, "mean_bond_length_angstrom": 2.134, "formation_energy_ev_per_atom": -1.798, "static_dielectric_constant": 17.41, "refractive_index": 2.19, "bulk_modulus_gpa": 128.258, "shear_modulus_gpa": 48.509, "electronic_dielectric_constant": 4.473, "hse06_gap_between_levels_at_gamma_ev": 2.16, "failures": [], "structure_from_the_learned_potential": {"cubic_cell_side_angstrom": 10.969, "positions_angstrom": {"Ga": [[3.032, 10.368, 0.427], [1.063, 10.789, 5.426], [9.5, 2.173, 5.135], [3.767, 2.561, 9.61]], "In": [[1.538, 7.5, 10.89], [4.158, 0.025, 6.656], [1.17, 4.125, 0.495], [4.004, 1.713, 1.816], [9.354, 5.677, 0.13], [1.132, 2.404, 7.586], [10.261, 6.793, 2.941], [6.812, 6.53, 2.692], [3.078, 5.59, 2.97], [6.721, 8.831, 6.071], [0.07, 0.605, 10.891], [9.886, 7.43, 7.736], [0.354, 4.834, 5.377], [1.073, 1.917, 2.825], [9.133, 10.425, 3.479], [1.982, 7.604, 5.498], [6.494, 2.691, 7.257], [4.324, 5.646, 0.02], [4.8, 6.055, 5.772], [6.446, 0.698, 4.152], [9.122, 3.503, 2.444], [4.06, 9.128, 3.319], [0.923, 9.445, 2.537], [9.195, 8.835, 10.931], [4.149, 8.13, 8.402], [6.975, 6.165, 8.687], [6.168, 0.14, 9.253], [1.635, 5.577, 8.281], [7.808, 5.233, 5.441], [3.459, 2.671, 5.134]], "O": [[2.282, 0.979, 6.287], [2.44, 5.849, 1.001], [0.069, 9.798, 6.696], [3.056, 6.731, 9.588], [1.616, 9.689, 10.413], [10.751, 3.161, 4.108], [7.467, 4.604, 3.42], [7.238, 9.685, 10.65], [10.334, 1.307, 6.537], [5.092, 5.383, 1.977], [2.245, 3.581, 9.215], [7.687, 1.012, 8.032], [0.079, 0.37, 3.959], [4.916, 3.792, 10.37], [8.347, 3.224, 6.144], [5.778, 7.281, 7.375], [2.065, 3.766, 6.176], [5.171, 9.98, 4.928], [8.467, 7.108, 1.601], [1.065, 0.9, 8.999], [4.528, 10.49, 1.647], [0.563, 7.909, 8.905], [9.614, 5.753, 4.61], [3.771, 7.234, 4.291], [4.382, 9.568, 10.103], [2.665, 8.657, 1.657], [2.479, 3.38, 2.001], [9.526, 10.645, 1.139], [2.969, 1.334, 3.651], [8.429, 8.861, 7.342], [10.874, 8.021, 1.077], [8.151, 4.077, 0.68], [1.282, 6.199, 3.934], [8.751, 7.111, 9.7], [2.778, 9.462, 7.47], [10.894, 4.11, 7.535], [5.789, 7.033, 10.328], [8.045, 10.628, 5.415], [6.567, 1.372, 10.861], [6.681, 7.023, 4.809], [5.527, 8.052, 2.206], [7.417, 4.016, 8.885], [6.044, 4.625, 6.576], [1.505, 0.219, 1.519], [5.781, 2.081, 2.712], [5.299, 1.701, 5.698], [0.527, 6.579, 6.638], [10.85, 2.432, 1.021], [3.357, 1.28, 10.873], [8.554, 5.915, 7.307], [3.151, 6.583, 6.965], [10.525, 5.022, 1.794], [2.079, 9.461, 4.499], [9.964, 10.256, 9.265], [7.228, 10.366, 2.691], [0.331, 5.491, 10.111], [10.325, 8.732, 3.709], [8.531, 1.72, 3.608], [4.778, 1.655, 8.321], [4.237, 4.444, 4.354], [5.588, 9.876, 7.664]], "Sn": [[1.044, 9.848, 8.506], [5.653, 8.832, 0.468], [9.126, 10.761, 7.297]], "Zn": [[6.817, 3.234, 10.601], [9.084, 4.038, 7.918], [7.579, 0.349, 1.072], [5.706, 3.896, 3.103]]}}, "structure_relaxed_by_dft": {"cubic_cell_side_angstrom": 10.945, "positions_angstrom": {"Ga": [[3.031, 10.34, 0.421], [1.057, 10.781, 5.42], [9.487, 2.153, 5.12], [3.756, 2.548, 9.589]], "In": [[1.527, 7.474, 10.86], [4.149, 0.023, 6.633], [1.173, 4.114, 0.481], [4.004, 1.706, 1.81], [9.333, 5.664, 0.118], [1.131, 2.402, 7.58], [10.248, 6.777, 2.929], [6.803, 6.51, 2.68], [3.077, 5.597, 2.962], [6.706, 8.804, 6.056], [0.062, 0.615, 10.87], [9.857, 7.412, 7.713], [0.352, 4.828, 5.363], [1.08, 1.917, 2.818], [9.115, 10.394, 3.462], [1.966, 7.607, 5.495], [6.478, 2.684, 7.239], [4.311, 5.635, 0.018], [4.786, 6.042, 5.761], [6.436, 0.696, 4.148], [9.112, 3.484, 2.432], [4.053, 9.115, 3.318], [0.925, 9.425, 2.53], [9.171, 8.818, 10.916], [4.141, 8.114, 8.381], [6.961, 6.156, 8.677], [6.146, 0.131, 9.235], [1.634, 5.567, 8.256], [7.787, 5.212, 5.426], [3.456, 2.675, 5.128]], "O": [[2.279, 0.993, 6.283], [2.426, 5.836, 0.999], [0.062, 9.764, 6.678], [3.059, 6.716, 9.568], [1.612, 9.65, 10.39], [10.743, 3.153, 4.104], [7.46, 4.587, 3.403], [7.223, 9.666, 10.628], [10.332, 1.298, 6.533], [5.082, 5.371, 1.965], [2.231, 3.577, 9.216], [7.66, 1.008, 8.014], [0.069, 0.379, 3.95], [4.9, 3.782, 10.351], [8.333, 3.209, 6.131], [5.763, 7.254, 7.359], [2.069, 3.777, 6.181], [5.161, 9.957, 4.925], [8.45, 7.105, 1.582], [1.066, 0.897, 8.989], [4.535, 10.469, 1.645], [0.563, 7.887, 8.879], [9.59, 5.74, 4.593], [3.761, 7.227, 4.292], [4.375, 9.544, 10.078], [2.67, 8.631, 1.652], [2.482, 3.366, 1.984], [9.506, 10.624, 1.151], [2.973, 1.323, 3.648], [8.398, 8.84, 7.329], [10.852, 8.008, 1.083], [8.143, 4.062, 0.672], [1.278, 6.197, 3.921], [8.729, 7.102, 9.673], [2.766, 9.44, 7.441], [10.873, 4.101, 7.529], [5.78, 7.021, 10.307], [8.041, 10.62, 5.405], [6.527, 1.366, 10.843], [6.673, 7.009, 4.793], [5.508, 8.024, 2.21], [7.391, 4.007, 8.867], [6.014, 4.598, 6.551], [1.501, 0.221, 1.512], [5.787, 2.066, 2.694], [5.294, 1.697, 5.68], [0.516, 6.569, 6.616], [10.811, 2.434, 1.02], [3.348, 1.266, 10.847], [8.526, 5.9, 7.284], [3.136, 6.571, 6.954], [10.503, 5.009, 1.784], [2.079, 9.457, 4.486], [9.936, 10.239, 9.247], [7.202, 10.324, 2.695], [0.331, 5.495, 10.083], [10.306, 8.708, 3.716], [8.511, 1.712, 3.582], [4.76, 1.645, 8.291], [4.227, 4.44, 4.339], [5.575, 9.847, 7.644]], "Sn": [[1.041, 9.824, 8.488], [5.644, 8.812, 0.476], [9.102, 10.738, 7.285]], "Zn": [[6.797, 3.225, 10.589], [9.064, 4.028, 7.91], [7.548, 0.354, 1.082], [5.696, 3.879, 3.096]]}}, "run_times": ["r²SCAN response to a field in our DFT code, 4 runs (102 to 103 atoms): 33 to 35 s each on one H100."]}